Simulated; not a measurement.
{"formula": "C15H6BrF4N", "space_group": "P-1", "property": "Bader charges", "method": {"name": "r²SCAN+rVV10, with Bader's analysis of the density", "program": "our DFT code", "known_error": "In our tests on over 100 crystals, our DFT code's and VASP's mean charges of an element differed by 0.01 e in the median, and by about 0.3 e at most, in perchlorates, where our DFT code's match a calculation with all the electrons."}, "notes": ["Sites are numbered by element in the order of the structure's list, and are given only where an element's atoms differ by 0.05 e or more.", "A Bader charge is not an oxidation state: in a salt it's usually smaller, and in an alloy it also counts how the atoms share the space.", "Our own script averages the atoms' charges, and gives any maximum of the density on a bond between two like atoms of a non-metal or metalloid to those atoms.", "The remaining notes are on the crystal's structure and ground state.", "In a crystal of molecules, the gap in r²SCAN+rVV10 was typically 35 to 45% narrower than by G₀W₀ in our tests."], "structure": {"cell": {"a": 7.783, "b": 8.098, "c": 10.064, "alpha": 89.84, "beta": 95.41, "gamma": 107.82}, "sites": [["C", "2i", -0.0013, 0.4351, 0.1871], ["C", "2i", -0.0009, 0.2248, 0.0154], ["C", "2i", 0.0377, 0.3754, 0.6306], ["C", "2i", 0.0412, 0.1875, 0.4396], ["C", "2i", 0.0934, 0.7023, 0.9033], ["C", "2i", 0.1074, 0.4966, 0.7293], ["C", "2i", 0.1248, 0.1065, 0.3569], ["C", "2i", 0.1363, 0.3009, 0.5456], ["C", "2i", 0.1888, 0.4996, 0.1919], ["C", "2i", 0.1886, 0.288, 0.0238], ["C", "2i", 0.2827, 0.4268, 0.1124], ["C", "2i", 0.2893, 0.2133, 0.9452], ["C", "2i", 0.3107, 0.1353, 0.3747], ["C", "2i", 0.3234, 0.3264, 0.5612], ["C", "2i", 0.4084, 0.2472, 0.4786], ["H", "2i", 0.0741, 0.8802, 0.0542], ["H", "2i", 0.1084, 0.6753, 0.3908], ["H", "2i", 0.2401, 0.7535, 0.9089], ["H", "2i", 0.2528, 0.5537, 0.7491], ["H", "2i", 0.2646, 0.608, 0.2579], ["H", "2i", 0.4291, 0.4769, 0.1175], ["N", "2i", 0.3766, 0.155, 0.884], ["Br", "2i", 0.4266, 0.0261, 0.2649], ["F", "2i", 0.0229, -0.0025, 0.2607], ["F", "2i", 0.1384, 0.847, 0.5833], ["F", "2i", 0.412, 0.7182, 0.5004], ["F", "2i", 0.4287, 0.4309, 0.6593]], "relaxed_in": "r²SCAN+rVV10", "starting_structure": "a measured one from the Crystallography Open Database"}, "values": {"mean_charges_e": {"C": 0.23, "H": 0.08, "N": -1.28, "Br": 0.08, "F": -0.68}, "charges_of_unlike_sites_e": {"C1": 0.0, "C2": 0.0, "C3": -0.02, "C4": 0.59, "C5": -0.01, "C6": 0.0, "C7": 0.62, "C8": 0.09, "C9": -0.01, "C10": 0.08, "C11": -0.01, "C12": 0.92, "C13": 0.0, "C14": 0.59, "C15": 0.63}, "mean_basin_volumes_Å3": {"C": 9.7, "H": 6.4, "N": 23.4, "Br": 35.0, "F": 14.2}}, "ground_state": {"method": "r²SCAN+rVV10", "program": "our DFT code", "energy_above_hull_meV_per_atom": 368, "magnetic_order": "none"}, "run_times": {"this_property": ["Our DFT code, r²SCAN+rVV10 single point with Bader charges (54 atoms, 75 k-points): 65 s on 16 vCPUs (Intel Xeon)."]}}